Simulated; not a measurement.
{"step": "NHNH* → 2 NH*", "face": "TiN(100)", "about": "Part of a network of reactions for the thermal atomic layer deposition of TiN on itself. The slab was cut from the crystal at rev-vdW-DF2's lattice (a = 4.230 Å), and is 6.4 Å thick, with its lowest 50% of atoms held and N and Ti outermost. In rev-vdW-DF2 it had the lowest surface energy of 6 endings with the film's own formula, of 6 low-index faces that aren't polar, each in its smallest cell. In rev-vdW-DF2's tests of this slab with Cl, CO and an adatom, a finer k-mesh than the energies' moved an energy of adsorption by up to 0.03 eV (1.4%), a wider cell (where the site was the same) by 0.010 eV (0.5%), and more held layers by 0.12 eV (6.2%), where the percentages are of those energies' mean size. Its low work function can bring the program's warning of density in the vacuum, but 7.5 Å more vacuum moved the energies of NH₃, NH₂ and Br by under 0.001 eV (0.1% of their binding). Vibrations are taken on a rigid slab, so by the reduced mass the stretch of a bond to one of its N, other than H's, can be a quarter or more too low.", "method": "Plane-wave PAW DFT in our DFT code. rev-vdW-DF2 made the structures and vibrations, from starts that learned potentials proposed, and r²SCAN+rVV10, optB88-vdW and RPBE are single points on those structures. optB88-vdW is close kin to rev-vdW-DF2, so their agreement shows little, and RPBE has no dispersion, so it binds large fragments too weakly. A star marks what is adsorbed. Each fragment is alone in its cell on a clean face, where a film that grows is crowded and rough. Energies are electronic, with no zero-point energy unless they say so. The slab is Ti48N48, with its lowest 48 atoms held, in a cell of 1.07 nm² by 22.5 Å, with a dipole correction. Its k-mesh is 2×2 shifted for structures and 3×3 for energies, which are extrapolated from a Gaussian smearing of 0.2 eV. Each energy had a search for lower electronic states. rev-vdW-DF2's also tested for a magnet, and the other methods have spin only where it found one. Wavenumbers are with the slab held still, so by the reduced mass the stretch of a bond to one of its atoms is too low, by up to about half where that atom is much the lighter. Reactants and products are each at their lowest found, and apart, from runs that aren't among those timed here. Free molecules and solids were relaxed in rev-vdW-DF2 too, in cells and meshes of their own, and each method has one cutoff for them and the slab. Atoms count as bonded within 1.22 times the sum of their covalent radii plus 0.1 Å, and hollows of different stacking aren't told apart.", "search": "The learned potential PET-MAD began 18 scans and 40 guesses with the bonds half made, and refined the lowest, which it also tried at 24 other places. Another learned potential climbed from 32 copies of the lowest tops. DFT tried 3 of the lowest paths, and a lower one may exist. Moves between sites and conformers are taken to be faster than the step. One calculator jumped between all these structures, which is the likely cause of any warning on its trajectory's energy.", "known_errors": ["Against 15 barriers of small molecules on Ru, Rh, Ir and NiAl, derived from measurements (three are those of functionals that match molecular beams, one of them RPBE), the mean absolute error was 0.41 eV (46% of the mean size) in rev-vdW-DF2, 0.50 (55%) in r²SCAN+rVV10, 0.35 (39%) in optB88-vdW and 0.16 (18%) in RPBE. On average rev-vdW-DF2 put the 7 from the gas 0.56 eV (77%) too low, the 5 splittings on the surface 0.29 eV (31%) too low and the 3 recombinations 0.28 eV (22%) too high. In rev-vdW-DF2, 29 differences between them of over 0.2 eV (0.87 on average) were 58% off, and 86% had the right sign. So rev-vdW-DF2 missed our pass mark (0.2 eV and 25%, with differences under 50% off and 85% right in sign). RPBE met it. Trends between faces are barely tested. No measured case had a halogen, a precursor or a large ligand, or was on Mo or a silicide.", "A random 162 steps were searched again on PET-MAD alone, about three times as hard and from another seed. In rev-vdW-DF2 its top was over 0.1 eV lower (about 14% of a typical barrier) in 24, and that much higher in 11. Only 10 of the lower ones were converged saddles that lead to the products, and those were at most 0.5 eV lower.", "As a test of the program alone, VASP made r²SCAN+rVV10 single points on the same structures for 1099 steps of smaller fragments without spin. Its barriers differed from our DFT code's by a mean 0.004 eV (0.6% of their mean size), and by at most 0.03."], "outcome": "The top is a saddle that was converged on DFT's forces, with a negative curvature along its mode. DFT relaxations from its two sides gave the structures before and after it. Those could stop at 0.05 eV/Å, so either may be a shelf and no true minimum.", "top_above_the_reactants_eV": {"rev-vdW-DF2": 1.61, "r²SCAN+rVV10": 1.57, "optB88-vdW": 1.48, "RPBE": 1.49, "range": "0.13 eV, 8% of their mean size (0.13 eV without RPBE)"}, "top_above_the_free_molecule_eV": {"rev-vdW-DF2": -0.43, "r²SCAN+rVV10": -0.74, "optB88-vdW": -0.64, "RPBE": 0.17, "range": "0.91 eV, 184% of their mean size (0.31 eV without RPBE)", "signs": "differ, but only by RPBE's"}, "reaction_energy_eV": {"rev-vdW-DF2": 0.05, "r²SCAN+rVV10": -0.27, "optB88-vdW": -0.16, "RPBE": -0.38, "range": "0.43 eV, 200% of their mean size (0.32 eV without RPBE)", "signs": "differ"}, "rates": {"about": "By transition-state theory, at kT/h over the highest in free energy of the top and the two sides, with no tunnelling, diffusion or count of equivalent paths. Where two fragments meet, a constant is per site, and is to be multiplied by both coverages. The adsorbate's atoms vibrate harmonically on a rigid slab, with imaginary modes and those under 50 cm⁻¹ raised to that, which understates the entropy of what is loosely bound.", "°C": [200, 300, 400], "forward": {"rev-vdW-DF2_zero_point_change_to_the_top_eV": -0.14, "rev-vdW-DF2_prefactor_over_the_top_at_300_°C_per_s": "5.2e+13", "log10_rate_constant_per_s": {"rev-vdW-DF2": [-2.1, 0.8, 2.8], "r²SCAN+rVV10": [-1.6, 1.2, 3.2], "optB88-vdW": [-0.6, 2.0, 3.8], "RPBE": [-0.8, 1.9, 3.7], "range": [1.5, 1.2, 1.0], "range_without_RPBE": [1.5, 1.2, 1.0]}}, "backward": {"rev-vdW-DF2_zero_point_change_to_the_top_eV": -0.03, "rev-vdW-DF2_prefactor_over_the_top_at_300_°C_per_s": "7.6e+12", "log10_rate_constant_per_s": {"rev-vdW-DF2": [-3.5, -0.6, 1.4], "r²SCAN+rVV10": [-6.4, -3.0, -0.6], "optB88-vdW": [-4.3, -1.3, 0.8], "RPBE": [-6.8, -3.3, -0.9], "range": [3.3, 2.7, 2.3], "range_without_RPBE": [2.9, 2.4, 2.0]}}, "from_the_gas": {"about": "Of an ideal gas that is trapped at every collision, and then either leaves or takes this step, on 15 sites a nm².", "collisions_per_site_and_s_at_10_Pa": [15000.0, 13000.0, 12000.0], "log10_chance_per_collision": {"rev-vdW-DF2": [0.0, 0.0, -0.1], "r²SCAN+rVV10": [0.0, 0.0, 0.0], "optB88-vdW": [0.0, 0.0, 0.0], "RPBE": [-4.5, -4.2, -3.9], "range": [4.5, 4.2, 3.9], "range_without_RPBE": [0.0, 0.0, 0.1]}}}, "in_rev-vdW-DF2": {"apart": {"NHNH*": "N to 1 Ti (×2)", "NH*": "N to 1 Ti"}, "along_the_path": {"before": {"eV_against_the_top_on_the_structures_mesh": -1.63, "parting_N1–N3_Å": 1.35, "bonded": "N to 1 Ti (×2)"}, "top": {"eV_against_the_top_on_the_structures_mesh": 0.0, "parting_N1–N3_Å": 2.02, "bonded": "N to 1 Ti (×2)"}, "after": {"eV_against_the_top_on_the_structures_mesh": -1.18, "parting_N1–N3_Å": 3.24, "bonded": "N to 1 Ti (×2)"}}, "at_the_top": {"bonds_to_the_slab_Å": {"N1–Ti(s)": [1.84], "N3–Ti(s)": [1.84]}, "own_bonds_Å": {"N1–H2": 1.02, "N3–H4": 1.02}, "bader_charge_e": -1.21, "bader_charges_e": {"N1": -0.96, "H2": 0.35, "N3": -0.96, "H4": 0.36}, "work_function_eV": {"clean": 3.17, "with_it": 3.5}, "d_band_centre_of_the_bonded_atoms_when_clean_eV": 0.79, "largest_move_of_a_slab_atom_Å": 0.42, "wavenumbers_cm-1": "618i 114 161 176 282 307 545 597 745 748 3453 3458", "structure_Å": "N1 0.00 0.00 2.04; H2 -0.19 -0.37 2.98; N3 -1.66 1.16 2.05; H4 -1.48 1.52 2.99; Ti(s) 0.40 -0.24 0.27; Ti(s) -2.05 1.39 0.27"}}, "notes": ["No barrier was sought between the gas and its adsorbed state."], "run_times": ["a search for a fragment's poses with the learned potential PET-MAD (100 atoms): 154 s on 16 vCPUs (Intel Xeon).", "a search for a step's saddles with the learned potential PET-MAD (100 atoms): 519 s on 16 vCPUs (Intel Xeon).", "rev-vdW-DF2 search for a saddle and its ends in our DFT code, with the learned potential PET-MAD choosing the steps, 2 runs (100 atoms): 559 to 1,350 s each on 16 vCPUs (AMD EPYC, Intel Xeon).", "rev-vdW-DF2 relaxation of a slab in our DFT code (96 atoms): 72 s on 16 vCPUs (Intel Xeon).", "rev-vdW-DF2 single point on a slab in our DFT code, with a search for lower electronic states, 3 runs (96 to 100 atoms): 50 to 1,139 s each on 16 vCPUs (AMD EPYC, Intel Xeon).", "r²SCAN+rVV10 single point on a slab in our DFT code, with a search for lower electronic states, 2 runs (96 to 100 atoms): 131 to 153 s each on 16 vCPUs (AMD EPYC).", "optB88-vdW single point on a slab in our DFT code, with a search for lower electronic states, 2 runs (96 to 100 atoms): 62 to 105 s each on 16 vCPUs (AMD EPYC, Intel Xeon).", "RPBE single point on a slab in our DFT code, with a search for lower electronic states, 2 runs (96 to 100 atoms): 47 to 80 s each on 16 vCPUs (Intel Xeon).", "searches for saddles and their ends with a learned potential, and not DFT (100 atoms): 14 s on one shared H100.", "rev-vdW-DF2 force constants of an adsorbate by finite differences in our DFT code (100 atoms): 601 s on 16 vCPUs (Intel Xeon)."]}